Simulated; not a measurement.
{"formula": "Ca2YInO", "space_group": "P4/mmm", "property": "plasma frequency and Fermi velocity", "method": {"name": "r²SCAN", "program": "The DFT code and BoltzTraP2 26.3.1", "known_error": "In our tests on 28 metals, its plasma frequencies missed the measured ones by 13% in the median and were mostly too high, most of all in the magnets Fe and FeSn, at 1.7 and 2.6 times the measured."}, "notes": ["BoltzTraP2 interpolated the bands from 2835 irreducible k-points. The sums over the Fermi surface are at 300 K, without spin–orbit coupling. The plasma frequency is Drude's, unscreened. All electrons are taken to have one mean free path λ, which isn't calculated. Correlations that make electrons heavier are left out."], "caution": "Some of these results are doubtful; see the notes after them.", "values": {"plasma_frequency_eV": 0.89, "rms_fermi_velocity_1e5_m_per_s": 3.04, "resistivity_times_mean_free_path_1e-16_ohm_m2": 213, "lowest_plasma_frequency_eV": 0.54, "highest_plasma_frequency_eV": 1.02, "resistivity_times_mean_free_path_along_best_axis_1e-16_ohm_m2": 165, "resistivity_times_mean_free_path_along_worst_axis_1e-16_ohm_m2": 523}, "structure": {"cell": {"a": 4.791, "c": 4.857}, "sites": [["Ca", "2e", 0, 0.5, 0.5], ["Y", "1a", 0, 0, 0], ["In", "1c", 0.5, 0.5, 0], ["O", "1b", 0, 0, 0.5]], "relaxed_in": "r²SCAN", "starting_structure": "a calculated one from the Open Quantum Materials Database"}, "ground_state": {"method": "r²SCAN", "program": "dft", "energy_above_hull_meV_per_atom": 0, "magnetic_order": "none"}, "notes_on_the_results": {"notes": ["The plasma frequency is 1.02 eV in the ab plane and 0.54 along c, with a root mean square of 0.89. On their own k-mesh, these sums have 0.073 states per eV and atom at the Fermi level.", "The resistivity times λ is 165 × 10⁻¹⁶ Ω m² in the ab plane and 523 along c, with a harmonic mean of 213.", "In this method it has few carriers, whose number rests on a slight overlap of the bands, so these figures are only rough.", "The remaining notes are on the crystal's structure and ground state.", "The ground state's bands, in r²SCAN, touch or overlap only slightly, and that functional can close a real gap."]}, "run_times": {"this_property": ["r²SCAN single point with band energies, 6 runs (5 atoms, 392 k-points): from 14 s (bands at 180 k-points) to 22 s (bands at 320 k-points) on 4 vCPUs (AMD EPYC), summing to 1.9 min.", "r²SCAN single point with band energies, 3 runs (5 atoms, 392 k-points): from 8 s (bands at 448 k-points) to 22 s (bands at 2,835 k-points) on 16 vCPUs (AMD EPYC), summing to 45 s.", "BoltzTraP2, band interpolation and Boltzmann transport, 5 runs (5 atoms, 4 bands): from 3 s (75 irreducible k-points) to 51 s (2,835 irreducible k-points) on 4 vCPUs (Intel Xeon), summing to 71 s.", "Together these used 24 vCPU-minutes."]}}